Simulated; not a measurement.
{"formula": "La4SnGe", "space_group": "P2_1/m", "property": "orbital make-up of the electronic states", "method": {"name": "r²SCAN, with Löwdin's projections of the states", "program": "our DFT code", "known_error": "In our tests on 61 crystals, our DFT code and VASP agreed within 0.05 eV on a centre and 1 point on a share nine times in ten, but another choice of orbitals often changes a share by 10 to 60% of itself, and typically moves a centre by 0.1 eV, or by 0.3 for an early metal's d and 0.7 for a metal's p."}, "notes": ["Our DFT code projects the states on free atoms' orbitals, made orthogonal by Löwdin's method, and our own script averages over energy, so counts and shares are approximate.", "The values leave out spin–orbit coupling.", "The remaining notes are on the crystal's structure and ground state.", "r²SCAN can give a metal moments that are too large, or that the real one lacks, and can choose the wrong order."], "caution": "The crystal's structure or ground state is in some doubt; see the notes after the results.", "values": {"filled_shells": null, "shares_at_the_fermi_level_percent": null}, "structure": {"cell": {"a": 6.026, "b": 7.012, "c": 9.18, "beta": 101.34}, "sites": [["La", "2e", 0.1648, 0.25, 0.05], ["La", "2e", 0.7908, 0.25, 0.631], ["La", "4f", 0.3203, 0.5253, 0.7414], ["Sn", "2e", 0.2264, 0.25, 0.4166], ["Ge", "2e", 0.6565, 0.25, 0.9485]], "relaxed_in": "r²SCAN", "starting_structure": "a calculated one from the Alexandria database"}, "ground_state": {"method": "r²SCAN", "program": "our DFT code", "energy_above_hull_meV_per_atom": 70, "magnetic_order": "antiferromagnetic", "kind_of_order_is_decided_in_this_method": false}, "notes_on_the_results": {"notes": ["A run for this analysis departs from the ground state's: a moment differs by 0.23 μB. So one of the two isn't converged, or they are in different states. For that reason its figures, which follow, don't count as the crystal's values. Filled states per atom, of the shells that this analysis covers, with their centre, and in brackets their mean energies around the 10% and the 90% mark: La 5d, 2.2 electrons at −1.41 eV (−4.66 to −0.19); La 4f, 0.1 electrons at −1.06 eV (−3.04 to −0.11); Sn 5s, 1.4 electrons at −7.04 eV (−7.22 to −6.45); Sn 5p, 2.9 electrons at −1.79 eV (−2.67 to −0.88); Ge 4s, 1.4 electrons at −7.97 eV (−8.21 to −7.39); Ge 4p, 2.9 electrons at −1.85 eV (−2.72 to −0.99). Energies are from the Fermi level, and states are counted down to −12 eV, or −17 for La 5d, Sn 5s, Sn 5p, Ge 4s and Ge 4p. A shell may have gaps between its marks, and a little weight in a distant band can pull either one far out. The d shell of La is wide enough to take in part of its neighbours' states, so its count can be too high. The f shell of La is empty in the free atom, so what is counted in it is mixed in from other states, and depends much on the projection.", "A run for this analysis departs from the ground state's: a moment differs by 0.23 μB. So one of the two isn't converged, or they are in different states. For that reason its figures, which follow, don't count as the crystal's values. States at the Fermi level, per eV and per atom of each element: La 5d 0.881, La 4f 0.097, Sn 5s 0.026, Sn 5p 0.197, Ge 4s 0.017 and Ge 4p 0.167. So the states there are 75% La 5d, 8% La 4f, 1% Sn 5s, 4% Sn 5p, 4% Ge 4p and 8% in other orbitals. The d shell of La is wide enough to take in part of its neighbours' states, so its share can be too high. The f shell of La is empty in the free atom, so its share depends much on the projection. All the states, of both spins, per eV and atom: 0.781 at the Fermi level. Below it they average 0.945 over 0.3 eV and 0.821 over 1.5 eV, and above it 1.234 and 1.281. Within 1.5 eV of the Fermi level, and averaged over about 0.1 eV, that density is highest (2.28) at the upper end of that range. It is lowest (0.40) at −0.80 eV.", "The remaining notes are on the crystal's structure and ground state.", "The magnetic order is undecided, since the lowest states are too close to rank with confidence."]}, "run_times": {"this_property": ["Our DFT code, r²SCAN single point with density of states, 4 runs (24 atoms, 480-point k-mesh for the density of states, spin-polarised): from 14 min (80 k-points) to 73 min (240 k-points) on 16 vCPUs (AMD EPYC), summing to 2.6 h."]}}